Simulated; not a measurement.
{"formula": "Pb4Fe3O8Cl", "space_group": "P4/mmm", "property": "altermagnetism and spin splitting", "method": {"name": "r²SCAN+U (U = 2.5 eV on Fe)", "program": "dft", "known_error": "Its classing of a given order agreed with a second analysis for all 137 antiferromagnets in our tests, so it is as sure as the calculated order and structure."}, "notes": ["The values leave out spin–orbit coupling.", "The remaining notes are on the crystal's structure and ground state.", "In our tests on oxides, the gap in r²SCAN with a U missed measured ones by 0.5 eV on average, and was about as often too wide as too narrow.", "With spin–orbit coupling a gap in r²SCAN+U is usually too narrow, so it needn't be nearer the real one than the gap without.", "r²SCAN+U can choose the wrong magnetic order, or give one to a crystal that really has none."], "caution": "The crystal's structure or ground state is in some doubt; see the notes after the results.", "structure": {"cell": {"a": 3.926, "c": 15.362}, "sites": [["Pb", "2g", 0, 0, 0.1155], ["Pb", "2g", 0, 0, 0.3781], ["Fe", "1c", 0.5, 0.5, 0], ["Fe", "2h", 0.5, 0.5, 0.2552], ["O", "2f", 0, 0.5, 0], ["O", "2h", 0.5, 0.5, 0.1339], ["O", "4i", 0, 0.5, 0.2871], ["Cl", "1d", 0.5, 0.5, 0.5]], "relaxed_in": "r²SCAN+U (U = 2.5 eV on Fe)", "starting_structure": "a calculated one from the Materials Project"}, "values": {"is_altermagnet": false, "largest_spin_moment_within_a_sphere_μB": 3.88}, "measured": ["Measured: ordered moment 3.94 μB (for Fe, 10 K, neutron powder diffraction).", "Measured: ordered moment 3.94 μB (for Fe, at 10 K, by neutron diffraction, on a powder)."], "ground_state": {"method": "r²SCAN+U", "program": "dft", "energy_above_hull_meV_per_atom": 19, "magnetic_order": "antiferromagnetic"}, "notes_on_the_results": {"notes": ["In the calculated order, spins are opposed in all of the Fe1–Fe2 pairs at 3.92 Å and in all of the Fe1–Fe1 pairs at 3.93 Å. An element's sites are numbered as they come in the structure. The real crystal's pattern can be another.", "It isn't an altermagnet, since a translation takes one spin's atoms to the other's, which makes the two spins' bands the same at every k-point. None of the orders that were searched is one.", "The remaining notes are on the crystal's structure and ground state.", "The ground state's band edges weren't searched for again with spin–orbit coupling, so its gap with that may be too wide."]}}